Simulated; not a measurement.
{"formula": "Li4InOsO6", "space_group": "C2", "property": "refractive index and optical absorption", "method": {"name": "r²SCAN by independent particles, moved to HSE06's gap, without excitons, local fields, phonons or spin–orbit coupling", "program": "dft", "known_error": "We have no test on magnets, and in our tests on 54 other crystals with direct gaps over 1.2 eV, it missed the refractive index measured below the gap by 3% on average."}, "notes": ["In a magnet one shift for all transitions is crude, and those within an ion's own shell, which colour many such crystals, are missing. Its magnetic order, with its orbitals, has less symmetry than the given structure, and so adds to any difference between polarisations. Domains, or warmth, would average that part out. If p, d or f levels of Os form a band edge, spin–orbit coupling mixes them, which can brighten a weak or forbidden transition, though not one that parity forbids, and can shrink the spread between polarisations.", "Spin–orbit coupling, which is left out, may change the gap and this spectrum.", "The onsets share the error of HSE06's gap. In our one test on a magnet of a 4d or 5d metal HSE06's gap was about 2 eV wider than the measured one, and in 44 magnetic insulators of 3d metals it missed by 0.7 eV on average.", "The remaining notes are on the crystal's structure and ground state.", "With spin–orbit coupling a gap in r²SCAN is usually too narrow, so it needn't be nearer the real one than the gap without.", "The magnetic orders were compared without spin–orbit coupling, which is strong on Os, and can change which is lowest.", "r²SCAN can choose the wrong magnetic order, or give one to a crystal that really has none."], "caution": "The crystal's structure or ground state is in some doubt; see the notes after the results.", "values": {"refractive_index_at_long_wavelengths": 2.07, "electronic_permittivity": 4.28, "refractive_index_at_589_nm": 2.17, "refractive_index_at_589_nm_by_polarisation": {"perpendicular to the ab plane": 2.06, "at 24° from b": 2.17, "at 24° from a": 2.27}, "birefringence_at_long_wavelengths": 0.138, "birefringence_at_589_nm": 0.21, "abbe_number": 11, "onset_of_direct_absorption_at_1_per_μm_eV": 2.85, "onset_above_band_gap_eV": 0.09, "onset_of_direct_absorption_at_10_per_μm_eV": 3.07, "direct_absorption_at_589_nm_per_μm": 0, "efficiency_of_an_ideal_solar_cell_0.5_μm_thick_by_direct_absorption_percent": 6.1}, "structure": {"cell": {"a": 5.28, "b": 9.192, "c": 5.148, "beta": 109.55}, "sites": [["Li", "2a", 0, 0, 0], ["Li", "2a", 0, 0.3192, 0], ["Li", "2a", 0, 0.6333, 0], ["Li", "2b", 0, 0.1532, 0.5], ["In", "2b", 0, 0.8188, 0.5], ["Os", "2b", 0, 0.4862, 0.5], ["O", "4c", 0.232, 0.486, 0.2686], ["O", "4c", 0.2303, 0.3358, 0.7363], ["O", "4c", 0.2284, 0.6407, 0.7387]], "relaxed_in": "r²SCAN", "starting_structure": "a calculated one from the Open Quantum Materials Database"}, "ground_state": {"method": "r²SCAN", "program": "dft", "energy_above_hull_meV_per_atom": 21, "magnetic_order": "antiferromagnetic"}, "notes_on_the_results": {"notes": ["Every transition is moved up by 1.27 eV, which makes the least direct gap 2.77 eV, as in HSE06. That is also its band gap, to within 0.02 eV.", "The transition across r²SCAN's least direct gap is weak: its Kane energy 2|p|²/m is 0.03 eV, as a mean over polarisations. No transition at that point up to 3.0 eV higher has a mean Kane energy of 1 eV.", "Some polarisation reaches 1 per μm at 2.79 eV, and at 2.92 eV all of them do, a spread of 0.13 eV. The first polarisation lies at 47° from a and the last at 39° from b, 77° apart.", "Up to 10 eV, the mean ε₂, smoothed by 0.1 eV, has peaks of 2.5 at 3.2 eV, 3.8 at 5.1 eV and 6.6 at 8.6 eV.", "Sunlight (AM1.5G) offers 3.4 mA/cm² above the band gap of 2.76 eV, of which a film 500 nm thick on a mirror, with no reflection at its front, absorbs 2.7. With only the radiative loss of a perfect absorber with that gap, a film's efficiency would be 6.1%.", "The remaining notes are on the crystal's structure and ground state.", "A non-collinear magnetic order, of which none was calculated, is likely to be lower.", "Without a U, the gap in r²SCAN of a compound with moments on an open d shell can be several times too narrow."]}, "run_times": {"this_property": ["HSE06 single point with band energies (24 atoms, 32 k-points, bands at 7 k-points, spin-polarised): 29 s on 16 vCPUs (AMD EPYC).", "r²SCAN single point with independent-particle optics (24 atoms, 168 k-points, 145 bands, k·p interpolation between the k-points, spin-polarised): 56 s on 16 vCPUs (AMD EPYC).", "r²SCAN single point with independent-particle optics (24 atoms, 168 k-points, 1 k-point for the optics, 42 empty bands, spin-polarised): 67 s on 16 vCPUs (Intel Xeon).", "Together these used 41 vCPU-minutes."]}}